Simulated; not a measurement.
{"formula": "Ba6SnGe2", "space_group": "Immm", "property": "Bader charges", "method": {"name": "r²SCAN, with Bader's analysis of the density", "program": "our DFT code", "known_error": "In our tests on over 100 crystals, our DFT code's and VASP's mean charges of an element differed by 0.01 e in the median, and by about 0.3 e at most, in perchlorates, where our DFT code's match a calculation with all the electrons."}, "notes": ["Sites are numbered by element in the order of the structure's list, and are given only where an element's atoms differ by 0.05 e or more.", "A Bader charge is not an oxidation state: in a salt it's usually smaller, and in an alloy it also counts how the atoms share the space.", "Our own script averages the atoms' charges, and gives any maximum of the density on a bond between two like atoms of a non-metal or metalloid to those atoms.", "The values leave out spin–orbit coupling.", "The remaining notes are on the crystal's structure and ground state.", "r²SCAN can choose the wrong magnetic order, or give one to a crystal that really has none."], "caution": "The crystal's structure or ground state is in some doubt; see the notes after the results.", "structure": {"cell": {"a": 10.885, "b": 11.63, "c": 11.988}, "sites": [["Ba", "8l", 0, 0.2019, 0.2266], ["Ba", "8m", 0.3017, 0, 0.329], ["Ba", "8n", 0.2865, 0.1787, 0], ["Sn", "2a", 0, 0, 0], ["Sn", "2c", 0.5, 0.5, 0], ["Ge", "4g", 0, 0.3772, 0], ["Ge", "4j", 0.5, 0, 0.1108]], "relaxed_in": "r²SCAN", "starting_structure": "a calculated one from the Alexandria database"}, "values": {"mean_charges_e": {"Ba": 0.99, "Sn": -2.22, "Ge": -1.65}, "charges_of_unlike_sites_e": {"Ba1": 0.91, "Ba2": 1.01, "Ba3": 1.06, "Sn1": -2.14, "Sn2": -2.3}, "mean_basin_volumes_Å3": {"Ba": 36.4, "Sn": 68.5, "Ge": 41.2}, "electrons_outside_the_atoms_per_formula_unit": 0.44}, "ground_state": {"method": "r²SCAN", "program": "our DFT code", "energy_above_hull_meV_per_atom": 72, "magnetic_order": "antiferromagnetic"}, "notes_on_the_results": {"notes": ["The density has maxima away from the nuclei, whose 0.44 electrons per formula unit belong to no atom.", "The basins leave out 3% of the cell, where the density is under 0.001 electrons per bohr³ or belongs to no atom.", "The remaining notes are on the crystal's structure and ground state.", "In r²SCAN, a gap as narrow as this crystal's is often half the real one, or less."]}, "run_times": {"this_property": ["Our DFT code, r²SCAN single point with Bader charges (18 atoms, 72 k-points, spin-polarised): 2.0 min on 16 vCPUs (Intel Xeon)."]}}